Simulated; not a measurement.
{"formula": "Eu2GdSbO6", "space_group": "I4/m", "property": "magnetic ground state among collinear orders", "method": {"name": "r²SCAN", "program": "dft", "known_error": "On compounds whose moments are Eu's in our tests, it told rightly whether a magnet has a net moment or is an antiferromagnet in 40 of 65, gave a net moment to 25 of the 51 antiferromagnets, and gave moments to all 6 that have no magnetic order. Its competing phases and elements may have used any of our builds. Put on one zero, their energies agreed within 0.13 meV per atom in nine of ten, but about one magnetic run in fifty ended in another state."}, "notes": ["The moments are spins alone, and a site's is that within a sphere whose radius is about 0.4 of its atom's shortest bond.", "The values with spin–orbit coupling rest on a further run, with no atom moved and the spins started along c. All the others leave it out.", "r²SCAN can make the volume of a compound of divalent Eu 5% too small.", "r²SCAN puts europium's filled 4f states too high, so the real gap may be much wider than r²SCAN's.", "The ground state's two gaps alone don't show whether spin–orbit coupling has inverted the bands.", "With spin–orbit coupling a gap in r²SCAN is usually too narrow, unless the bands are inverted, so it needn't be nearer the real one than the gap without."], "caution": "Some of these results are doubtful; see the notes after them.", "structure": {"cell": {"a": 5.822, "c": 8.432}, "sites": [["Eu", "4d", 0, 0.5, 0.25], ["Gd", "2a", 0, 0, 0], ["Sb", "2b", 0, 0, 0.5], ["O", "4e", 0, 0, 0.2649], ["O", "8h", 0.202, 0.3335, 0]], "relaxed_in": "r²SCAN", "starting_structure": "a calculated one from the Open Quantum Materials Database"}, "values": {"magnetic_order": "ferromagnetic", "kind_of_order_is_decided_in_this_method": true, "net_moment_μB_per_formula_unit": 21.0, "magnetisation_T": 1.71, "site_moments_μB": {"Eu": 6.79, "Gd": 6.83}, "with_spin_orbit": {"sizes_of_spin_moments_μB": {"Eu": 6.77, "Gd": 6.81}, "net_spin_moment_μB_per_formula_unit": 20.93}, "without_it_on_the_same_k_points": {"sizes_of_spin_moments_μB": {"Eu": 6.79, "Gd": 6.83}, "net_spin_moment_μB_per_formula_unit": 21.0}, "list_of_orders": [{"order": "parallel spins", "energy_meV_per_magnetic_atom": 0}, {"order": "Eu opposed to Gd (spins opposed in all of the Eu–Gd pairs at 3.59 Å, none of the Eu–Eu pairs at 4.22 Å, none at 5.82 Å and none at 5.89 Å)", "energy_meV_per_magnetic_atom": 1.8}, {"order": "spins opposed in half of the Eu–Gd pairs at 3.59 Å, all of the Eu–Eu pairs at 4.22 Å, none at 5.82 Å and all at 5.89 Å", "energy_meV_per_magnetic_atom": 2.0}]}, "ground_state": {"method": "r²SCAN", "program": "dft", "energy_above_hull_meV_per_atom": 104}, "notes_on_the_results": {"notes": ["By their coarse meshes of k-points, the list's energies can be several meV off.", "Going by its formulas, the lowest mixture of competing phases holds more trivalent Eu than the crystal does. r²SCAN binds that ion too weakly, and so puts the crystal too low against that mixture.", "The pairs that O bridges at over 140° are Eu–O–Eu at 5.82 Å (175°) and 5.89 Å (164°).", "This is the lowest state found from nine collinear starts. The list's distances and energies, per Eu or Gd atom, are from rougher runs with fewer k-points, on the structure relaxed from parallel spins. With the full k-points, and relaxed only where that promised a gain, the best other state lies 1.8 meV per Eu or Gd atom higher. The list leaves out further states, from +2.5 up."]}}